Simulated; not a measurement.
{"formula": "Ag2Ga8Al", "space_group": "C2/m", "property": "Bader charges", "method": {"name": "r²SCAN, with Bader's analysis of the density", "program": "our DFT code", "known_error": "In our tests on over 100 crystals, our DFT code's and VASP's mean charges of an element differed by 0.01 e in the median, and by about 0.3 e at most, in perchlorates, where our DFT code's match a calculation with all the electrons."}, "notes": ["Sites are numbered by element in the order of the structure's list, and are given only where an element's atoms differ by 0.05 e or more.", "A Bader charge is not an oxidation state: in a salt it's usually smaller, and in an alloy it also counts how the atoms share the space.", "Our own script averages the atoms' charges, and gives any maximum of the density on a bond between two like atoms of a non-metal or metalloid to those atoms.", "Electrons between the atoms, as in an electride, count as an atom's unless the density has a maximum there."], "values": {"mean_charges_e": {"Ag": -0.48, "Ga": -0.03, "Al": 1.22}, "charges_of_unlike_sites_e": {"Ga1": -0.08, "Ga2": 0.14, "Ga3": -0.1}, "mean_basin_volumes_Å3": {"Ag": 21.7, "Ga": 19.4, "Al": 10.6}}, "structure": {"cell": {"a": 11.034, "b": 8.287, "c": 4.66, "beta": 101.14}, "sites": [["Ag", "4i", 0.1293, 0, 0.5604], ["Ga", "4i", 0.2516, 0, 0.1255], ["Ga", "4i", 0.3751, 0, 0.6867], ["Ga", "8j", 0.0654, 0.2912, 0.7843], ["Al", "2a", 0, 0, 0]], "relaxed_in": "r²SCAN", "starting_structure": "a calculated one from the Alexandria database"}, "ground_state": {"method": "r²SCAN", "program": "our DFT code", "energy_above_hull_meV_per_atom": 103, "magnetic_order": "none"}, "run_times": {"this_property": ["Our DFT code, r²SCAN single point with Bader charges (11 atoms, 441 k-points): 17 s on 16 vCPUs (AMD EPYC)."]}}